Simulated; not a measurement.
{"formula": "YPd6Al", "space_group": "P4/mmm", "property": "optical response and colour of a metal", "method": {"name": "r²SCAN", "program": "dft", "known_error": "In our tests on 21 metals, its reflectance near 633 nm missed the measured one by 4 percentage points in the median, but by 19 to 28 in copper, TiN and AuAl₂, and in an earlier test by 38 in VN."}, "notes": ["The spectrum is that of independent particles, without local fields or spin–orbit coupling. The free electrons' damping isn't calculated, but taken as 0.1 eV. The transitions between bands are smeared by 0.1 eV, and their lifetimes, which would smooth peaks and dips, are left out.", "A reflectance is a flat surface's at normal incidence, and the colour is that of its mirror reflection in daylight. They and ε are means over polarisations. The film is free-standing and has that mean ε, and the sunlight is AM1.5G. The sphere is far smaller than the wavelength, and a value for a range is a mean over photon energy. The dip is the lowest clear local minimum from 390 to 750 nm, and its place is only rough.", "The lowest plasmon is taken as the first energy at which ε₁ rises through zero with an ε₂ under 2, or under 5 if that zero is sharp."], "structure": {"cell": {"a": 4.038, "c": 7.783}, "sites": [["Y", "1a", 0, 0, 0], ["Pd", "1c", 0.5, 0.5, 0], ["Pd", "1d", 0.5, 0.5, 0.5], ["Pd", "4i", 0, 0.5, 0.2701], ["Al", "1b", 0, 0, 0.5]], "relaxed_in": "r²SCAN", "starting_structure": "a calculated one from the Alexandria database"}, "values": {"unscreened_plasma_energy_of_free_electrons_eV": 3.94, "least_unscreened_plasma_energy_over_polarisations_eV": 3.82, "polarisation_of_plasmon_and_onset": "none, as they are those of the mean ε", "lowest_plasmon_eV": null, "interband_onset_eV": null, "reflectance_percent": {"450 nm": 57, "550 nm": 58, "633 nm": 55, "650 nm": 54}, "permittivity_at_633_nm": {"ε1": 6.7, "ε2": 26}, "dip_in_reflectance": {"wavelength_nm": 740, "reflectance_percent": 53}, "interband_ε2": {"0.5 eV": 36, "0.75 eV": 38, "1 eV": 28, "1.25 eV": 27, "1.5 eV": 24, "2 eV": 27, "3 eV": 15, "5 eV": 7.1}, "colour_CIELAB": {"L*": 81, "a*": -3, "b*": 0, "C*": 3}, "sunlight_absorbed_by_an_opaque_piece_percent": 43, "daylight_through_a_10_nm_film_percent": 17, "width_of_hyperbolic_range_eV": 0.0, "absorption_of_a_small_sphere_in_water_um2_per_um3": {"400 to 700 nm": 13, "700 to 1350 nm": 5.0}, "mean_interband_ε2_from_800_to_2500_nm": 31}, "ground_state": {"method": "r²SCAN", "program": "dft", "energy_above_hull_meV_per_atom": 31, "magnetic_order": "none"}, "notes_on_the_results": {"notes": ["The free electrons' plasma energy is 3.94 eV (3.8 across c and 4.2 along c). The mean ε₁ first rises through zero at 0.93 eV, but with an ε₂ of 32 that is too damped to count as a plasmon. The mean ε has no plasmon up to 24 eV.", "Up to 8 eV, the mean ε₂ of the transitions between bands has local peaks of 41 at 0.6 eV and 27 at 2.1 eV. It is already over 1 at 0.3 eV, the lowest energy that is looked at, so no onset is given.", "At 633 nm, depending on the polarisation, it reflects 55% across c and 53% along c, a contrast of 3 points by the unrounded values.", "The absorption of a small sphere of it in water has no strong, clear peak between 0.5 and 5 eV, but rises to 69 μm² per μm³ by 5 eV. The sphere's plasmon needs ε₁ near −3.5 and a small ε₂.", "From 4.71 eV to 5.09 eV, ε₁ is negative for one polarisation and positive for another, and that is the widest of several such stretches. But to count as hyperbolic it has to be larger in size than ε₂ in both, and no such range is 0.05 eV wide. Within that stretch it comes nearest at 4.88 eV, where ε is −2.7 + 7.5i across c and 0.95 + 6.9i along c."]}, "run_times": {"this_property": ["r²SCAN single point with independent-particle optics (8 atoms, 486 k-points, 136 bands, k·p interpolation between the k-points): 3.4 min on 4 vCPUs (AMD EPYC)."]}}